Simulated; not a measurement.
{"formula": "NaPt(SO4)2", "space_group": "C2/m", "property": "a calculation that gave no result", "of": {"calculation": "magnetocrystalline anisotropy", "settings": {"functional": "r2SCAN", "self-consistent": false}}, "method": {"name": "magnetocrystalline anisotropy, for the crystal as relaxed in r²SCAN", "program": "dft"}, "notes": ["The remaining notes are on the crystal's structure and ground state.", "The magnetic orders were compared without spin–orbit coupling, which is strong on Pt, and can change which is lowest.", "r²SCAN can choose the wrong magnetic order, or give one to a crystal that really has none."], "caution": "The crystal's structure or ground state is in some doubt; see the notes after the results.", "structure": {"cell": {"a": 8.41, "b": 5.134, "c": 7.152, "beta": 93.09}, "sites": [["Na", "2a", 0, 0, 0], ["Pt", "2c", 0, 0, 0.5], ["S", "4i", 0.3593, 0, 0.2851], ["O", "4i", 0.2714, 0, 0.4545], ["O", "4i", 0.2691, 0, 0.1085], ["O", "8j", 0.0307, 0.2623, 0.7131]], "relaxed_in": "r²SCAN", "starting_structure": "a calculated one from the Alexandria database"}, "ground_state": {"method": "r²SCAN", "program": "dft", "energy_above_hull_meV_per_atom": 26, "magnetic_order": "antiferromagnetic"}, "notes_on_the_results": {"notes": ["The anisotropy is not settled, since second variation couldn't be solved, and self-consistent runs alone aren't made for an order of so low a symmetry. The finest k-mesh has 36 points, with a smearing of 0.05 eV.", "The remaining notes are on the crystal's structure and ground state.", "Without a U, the gap in r²SCAN of a compound with moments on an open d shell can be several times too narrow."]}, "run_times": {"this_calculation": ["r²SCAN single point with force-theorem magnetic anisotropy, stopped by an error (24 atoms, 36 k-points, spin-polarised): 31 s on 16 vCPUs (Intel Xeon).", "r²SCAN single point (24 atoms, 36 k-points, spin-polarised): 6 s on 16 vCPUs (AMD EPYC).", "pymatgen, Ewald sums of magnetic dipoles: 1 s on 4 vCPUs (Intel Xeon).", "Together these used 9.9 vCPU-minutes."]}}